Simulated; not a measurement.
{"material": "amorphous SiO₂/largely crystalline HfO₂ with an oxide layer of 50% Al and 50% Ca", "family": "dipole layers between amorphous silica and largely crystalline hafnia", "design": {"dopant": "Ca", "codopant": "Al", "share": 50}, "added_cations_1e14_per_cm2": {"Al": 3.63, "Ca": 3.63}, "method": "Learned potentials made this structure. NEP89 quenched the two films, and PET-MAD relaxed them, and then, with every mass set to 25 u, melted the middle of the stack at 5000 K, held it at 3200 K for 4.5 ps, cooled it to 1400 K in 9 ps and then to 100 K, and relaxed it. r²SCAN at 500 eV (PAW, Γ point, dipole correction) then relaxed it for up to 12 steps, towards 0.12 eV/Å. Atoms tagged 0 stayed where the potentials put them, and those tagged 2 moved as one body. The undoped stacks' and crystalline oxides' values were calculated beforehand in the DFT code, with the same PAW files. A threshold shift is the vacuum step of a blank, which is the same stack with a layer of HfO₂, less this stack's.", "check_against_measurements": "This method missed its check: for six elements, differences between mean shifts were 0.32 V off, where 0.25 was allowed and predicting no change gives 0.44. That supports a large change's direction, and not its size. The other quantities are unchecked. Measured with Al alone, in other stacks: +40 mV for each 10¹⁴/cm² (Suarez-Segovia et al., IEEE Electron Device Letters), and +0.12 V for 0.56 nm of its oxide (Zheng et al., IEEE Transactions on Electron Devices, 2022). No measured shift was compared for Ca.", "limits": "There is no silicon channel, gate metal or fixed charge, and the layer was put at the interface by hand. The potentials have no explicit long-range electrostatics. PET-MAD's energies favour large dipoles more than r²SCAN's do, so it probably exaggerates differences between layers. The slab's free faces can set its gap. The melt's height is fixed by an assumed volume for each oxide, which the added thickness mostly repeats.", "note": "This is one small glass. Its step scatters from glass to glass by 0.6 to 1.2 V, depending on the layer, so only the mean of many is a prediction. A state's shares are as the DFT code divides it among the atoms, and another division would give other shares.", "zero_of_the_shifts": "The blank only adds HfO₂ to HfO₂, which should shift nothing, yet its vacuum step lies 0.26 ± 0.05 V from that of the stack with no layer, for an unknown cause. So the zero of these shifts is unsure by about that much, and those from the blank were mostly more negative than the measured ones.", "threshold_shift_of_all_cells_V": {"mean": -0.407, "standard_error": 0.08, "cells": 128, "mean_from_the_stack_with_no_layer": -0.143}, "r2SCAN": {"vacuum_step_hafnia_less_silica_eV": -1.147, "slab_gap_eV": 4.423, "highest_filled_state_shares": {"O": 0.95, "Si": 0.03, "Hf": 0.0, "Ca": 0.0, "Al": 0.01}, "lowest_empty_state_shares": {"O": 0.4, "Si": 0.0, "Hf": 0.6, "Ca": 0.0, "Al": 0.0}, "threshold_shift_V": -0.749, "largest_force_left_eV_per_angstrom": 0.082, "dopants": {"Al": {"effective_coordination_number": 3.96, "oxygen_bond_angstrom": 1.778, "share_of_its_oxygens_on_Si": 0.38, "share_of_its_oxygens_on_Hf": 0.54}, "Ca": {"effective_coordination_number": 4.75, "oxygen_bond_angstrom": 2.356, "share_of_its_oxygens_on_Si": 0.5, "share_of_its_oxygens_on_Hf": 0.5}}, "Si_O_Si_bridges": 44, "oxygens_on_one_Si": 8, "O_O_bonds": 0}, "structure_from_the_learned_potentials": {"cell_angstrom": [10.5, 10.5, 29.0], "elements": "O O O O Si Si O Si Si Si Si O O Si O O O O Si O O O Si O O O Si Si O Si Si Si Si O O O O Si O O O Si O Si O O O O Si O O O O O O Si Si O Si O O O O O Si O O O O Si O O Hf O O O O O O O O O O O O O O Hf O Hf O Hf O O Hf O O O O O Hf Hf O Hf O O O O O Hf O Hf Hf Hf O Hf O Hf O Hf O O O O O O Hf Hf Hf O Hf O O O Hf Hf Hf O O O O Hf Hf O Ca O Ca O O O O Al O O Al Ca Al O O Al O Ca", "tags": "111001101011111101001001001001000101011101111011100000110100111010100101112111121122211222112212121121212222222112221212121211122212112121121112111111111111111111", "positions_angstrom": [[1.148, 4.244, 11.196], [2.838, 7.326, 13.782], [6.182, 4.092, 17.973], [1.158, 9.436, 7.56], [10.282, 9.322, 8.366], [7.96, 6.82, 12.037], [4.389, 0.915, 12.913], [3.871, 9.848, 6.874], [1.824, 3.926, 12.597], [7.702, 5.45, 6.826], [3.987, 0.163, 9.786], [3.072, 4.866, 12.814], [0.768, 6.795, 10.404], [10.438, 8.096, 10.94], [4.185, 6.818, 11.368], [9.066, 3.025, 12.91], [6.388, 6.367, 6.627], [9.911, 0.28, 13.588], [8.786, 3.986, 9.219], [4.925, 8.612, 6.704], [10.213, 4.662, 9.26], [4.45, 1.598, 9.196], [5.206, 7.167, 7.387], [7.604, 7.566, 13.473], [5.641, 7.363, 8.952], [8.546, 9.056, 5.786], [3.792, 6.333, 12.928], [4.771, 2.083, 7.683], [7.656, 3.997, 6.091], [1.008, 5.253, 9.963], [1.164, 9.407, 5.948], [3.706, 4.853, 8.283], [9.131, 0.048, 6.189], [4.814, 5.004, 9.515], [3.899, 6.18, 7.347], [8.003, 3.55, 10.598], [9.299, 10.493, 7.819], [7.599, 3.041, 12.122], [6.487, 9.944, 13.313], [9.043, 5.625, 12.331], [9.624, 7.906, 7.906], [2.815, 0.899, 12.388], [3.136, 7.733, 18.111], [6.746, 8.679, 14.373], [5.261, 10.211, 10.774], [0.422, 7.996, 5.54], [2.77, 0.382, 10.853], [6.711, 6.313, 11.149], [5.334, 6.387, 10.266], [3.931, 3.467, 7.451], [6.352, 2.299, 7.55], [4.395, 0.877, 6.639], [0.125, 0.099, 5.483], [2.744, 9.601, 5.69], [7.719, 9.227, 15.572], [9.539, 4.526, 13.419], [9.46, 7.758, 6.27], [0.607, 8.67, 12.252], [7.792, 2.586, 6.897], [8.871, 6.288, 6.05], [6.752, 3.814, 13.247], [6.901, 1.55, 11.962], [8.847, 7.824, 11.13], [8.246, 1.367, 5.907], [5.775, 0.395, 12.178], [8.867, 2.793, 8.108], [2.252, 2.378, 12.619], [2.251, 5.004, 8.981], [7.91, 5.144, 8.431], [0.548, 9.702, 13.506], [3.472, 9.816, 8.462], [0.035, 9.348, 9.922], [2.048, 2.441, 18.222], [0.565, 6.152, 19.275], [1.526, 9.451, 23.514], [2.658, 9.344, 16.084], [0.918, 4.168, 17.855], [1.172, 6.817, 16.439], [5.812, 5.942, 19.594], [6.769, 5.953, 23.517], [3.272, 9.582, 19.829], [5.127, 5.992, 13.73], [1.841, 7.701, 21.698], [9.584, 9.456, 23.465], [9.58, 5.96, 23.472], [7.686, 2.695, 15.903], [0.514, 2.454, 19.637], [5.621, 0.703, 23.086], [4.371, 4.21, 21.504], [8.213, 5.956, 21.995], [5.825, 9.42, 19.532], [4.675, 7.67, 19.399], [4.371, 0.703, 21.499], [7.097, 4.205, 21.702], [7.185, 5.863, 18.037], [7.096, 0.704, 21.701], [3.287, 5.864, 19.829], [4.327, 5.963, 23.462], [8.495, 5.929, 19.837], [9.11, 5.046, 14.865], [5.625, 4.205, 23.089], [4.759, 0.676, 19.395], [7.095, 7.705, 21.704], [4.771, 4.137, 19.477], [1.844, 0.703, 21.697], [9.623, 0.705, 21.511], [9.583, 2.454, 23.466], [6.77, 9.455, 23.517], [1.842, 4.207, 21.692], [2.959, 9.452, 21.981], [4.328, 9.456, 23.454], [9.926, 0.683, 19.294], [2.21, 9.629, 18.012], [0.378, 0.703, 23.092], [9.622, 4.207, 21.512], [5.621, 7.704, 23.09], [8.651, 0.64, 17.75], [0.379, 4.204, 23.093], [6.084, 7.658, 17.79], [0.376, 7.702, 23.096], [0.497, 9.231, 19.129], [1.525, 5.95, 23.516], [8.468, 9.436, 19.756], [1.526, 2.457, 23.508], [6.14, 0.642, 17.698], [3.283, 2.437, 19.877], [7.318, 2.38, 18.013], [2.962, 5.955, 21.984], [8.211, 9.455, 21.993], [4.328, 2.456, 23.453], [9.964, 4.257, 19.389], [6.77, 2.454, 23.513], [5.0, 3.155, 15.396], [3.449, 0.81, 17.826], [8.213, 2.454, 21.992], [9.761, 7.664, 19.422], [2.96, 2.456, 21.979], [5.847, 2.35, 19.629], [8.52, 2.422, 19.738], [9.624, 7.702, 21.511], [3.695, 5.76, 16.146], [2.202, 5.91, 17.943], [7.253, 9.415, 17.992], [4.37, 7.703, 21.501], [10.239, 3.567, 16.055], [2.32, 2.769, 16.066], [8.195, 0.831, 14.688], [6.618, 5.584, 15.942], [2.057, 10.452, 13.454], [0.652, 4.254, 13.69], [0.487, 8.653, 14.74], [5.162, 6.487, 15.395], [3.464, 4.078, 17.924], [0.896, 0.796, 17.796], [6.589, 3.907, 15.063], [3.616, 0.902, 15.462], [3.67, 3.961, 16.112], [5.402, 8.207, 15.073], [8.655, 7.584, 17.728], [2.023, 7.89, 15.253], [8.743, 4.266, 17.815], [9.407, 7.27, 15.557]]}, "structure_after_r2SCAN": {"cell_angstrom": [10.5, 10.5, 29.0], "elements": "O O O O Si Si O Si Si Si Si O O Si O O O O Si O O O Si O O O Si Si O Si Si Si Si O O O O Si O O O Si O Si O O O O Si O O O O O O Si Si O Si O O O O O Si O O O O Si O O Hf O O O O O O O O O O O O O O Hf O Hf O Hf O O Hf O O O O O Hf Hf O Hf O O O O O Hf O Hf Hf Hf O Hf O Hf O Hf O O O O O O Hf Hf Hf O Hf O O O Hf Hf Hf O O O O Hf Hf O Ca O Ca O O O O Al O O Al Ca Al O O Al O Ca", "tags": "111001101011111101001001001001000101011101111011100000110100111010100101112111121122211222112212121121212222222112221212121211122212112121121112111111111111111111", "positions_angstrom": [[1.211, 4.052, 11.088], [2.934, 6.963, 13.572], [6.559, 3.559, 17.685], [1.158, 9.436, 7.56], [10.282, 9.322, 8.366], [8.126, 6.548, 11.905], [4.616, 0.723, 12.818], [3.871, 9.848, 6.874], [2.004, 3.699, 12.426], [7.702, 5.45, 6.826], [4.09, 0.11, 9.749], [3.309, 4.58, 12.5], [0.921, 6.757, 10.559], [10.525, 8.074, 10.972], [4.335, 6.731, 11.272], [9.348, 2.753, 12.628], [6.388, 6.367, 6.627], [10.415, 0.367, 14.097], [8.786, 3.986, 9.219], [4.925, 8.612, 6.704], [10.168, 4.754, 9.333], [4.45, 1.598, 9.196], [5.206, 7.167, 7.387], [7.766, 7.219, 13.357], [5.641, 7.363, 8.952], [8.546, 9.056, 5.786], [3.969, 6.059, 12.743], [4.771, 2.083, 7.683], [7.656, 3.997, 6.091], [1.037, 5.223, 10.002], [1.164, 9.407, 5.948], [3.706, 4.853, 8.283], [9.131, 0.048, 6.189], [4.885, 4.935, 9.437], [3.899, 6.18, 7.347], [8.008, 3.407, 10.522], [9.299, 10.493, 7.819], [7.813, 2.758, 12.01], [6.602, 9.599, 13.203], [9.242, 5.393, 12.236], [9.624, 7.906, 7.906], [3.018, 0.696, 12.371], [3.53, 7.166, 17.803], [6.889, 8.29, 14.239], [5.425, 10.105, 10.628], [0.422, 7.996, 5.54], [2.908, 0.177, 10.852], [6.868, 6.107, 10.999], [5.46, 6.286, 10.184], [3.931, 3.467, 7.451], [6.352, 2.299, 7.55], [4.395, 0.877, 6.639], [0.125, 0.099, 5.483], [2.744, 9.601, 5.69], [7.916, 8.785, 15.41], [9.756, 4.222, 13.253], [9.46, 7.758, 6.27], [0.49, 8.827, 12.293], [7.792, 2.586, 6.897], [8.871, 6.288, 6.05], [7.031, 3.536, 13.149], [7.176, 1.229, 11.914], [8.963, 7.644, 11.07], [8.246, 1.367, 5.907], [5.971, 0.146, 12.076], [8.867, 2.793, 8.108], [2.386, 2.147, 12.51], [2.251, 5.004, 8.981], [7.91, 5.144, 8.431], [0.805, 9.627, 13.674], [3.472, 9.816, 8.462], [0.082, 9.294, 9.915], [2.44, 1.883, 17.91], [0.963, 5.576, 18.976], [1.983, 8.876, 23.208], [3.022, 8.857, 15.851], [1.279, 3.598, 17.476], [1.455, 6.388, 16.228], [6.214, 5.397, 19.324], [7.226, 5.378, 23.21], [3.715, 8.993, 19.538], [5.329, 5.711, 13.48], [2.298, 7.126, 21.391], [10.041, 8.881, 23.158], [10.037, 5.385, 23.165], [8.044, 2.228, 15.685], [0.93, 1.912, 19.327], [6.078, 0.128, 22.779], [4.828, 3.635, 21.198], [8.67, 5.381, 21.688], [6.242, 8.887, 19.25], [5.067, 7.128, 19.096], [4.828, 0.128, 21.193], [7.553, 3.63, 21.395], [7.562, 5.332, 17.792], [7.552, 0.129, 21.394], [3.693, 5.293, 19.507], [4.784, 5.388, 23.156], [8.91, 5.38, 19.537], [9.306, 4.558, 14.74], [6.082, 3.63, 22.782], [5.177, 0.139, 19.104], [7.552, 7.13, 21.397], [5.151, 3.596, 19.168], [2.301, 0.128, 21.391], [10.08, 0.13, 21.204], [10.04, 1.879, 23.159], [7.226, 8.88, 23.21], [2.298, 3.632, 21.385], [3.416, 8.877, 21.674], [4.785, 8.881, 23.148], [10.33, 0.127, 18.994], [2.601, 9.073, 17.772], [0.835, 0.128, 22.786], [10.079, 3.632, 21.206], [6.077, 7.129, 22.783], [9.038, 0.117, 17.458], [0.836, 3.628, 22.786], [6.455, 7.121, 17.524], [0.833, 7.127, 22.789], [0.908, 8.667, 18.874], [1.982, 5.374, 23.209], [8.896, 8.878, 19.458], [1.982, 1.882, 23.202], [6.522, 0.116, 17.389], [3.705, 1.881, 19.567], [7.714, 1.86, 17.789], [3.418, 5.379, 21.677], [8.668, 8.88, 21.687], [4.785, 1.88, 23.147], [10.382, 3.701, 19.066], [7.226, 1.879, 23.206], [5.406, 2.629, 15.182], [3.84, 0.247, 17.57], [8.67, 1.879, 21.685], [10.17, 7.104, 19.121], [3.417, 1.881, 21.672], [6.268, 1.81, 19.351], [8.947, 1.85, 19.469], [10.08, 7.126, 21.204], [3.957, 5.19, 15.822], [2.56, 5.359, 17.62], [7.635, 8.881, 17.723], [4.827, 7.128, 21.195], [10.525, 2.834, 15.681], [2.742, 2.154, 15.775], [8.358, 0.37, 14.618], [6.872, 5.143, 15.713], [2.37, 10.196, 13.458], [0.882, 4.039, 13.562], [0.715, 8.379, 14.702], [5.413, 6.028, 15.18], [3.838, 3.528, 17.62], [1.292, 0.224, 17.527], [6.955, 3.471, 14.939], [4.097, 0.318, 15.286], [4.024, 3.391, 15.819], [5.571, 7.793, 14.955], [9.016, 7.047, 17.448], [2.233, 7.499, 15.068], [9.104, 3.684, 17.558], [9.696, 6.795, 15.321]]}, "run_times": ["melt and quench of 2 cells with the learned potential PET-MAD, 64 runs (162 atoms): 1,917 to 4,628 s each on 4 vCPUs (AMD EPYC, Intel Xeon).", "r²SCAN relaxation, 128 runs (162 atoms): 103 to 1,247 s each on 16 vCPUs (AMD EPYC, Intel Xeon).", "HSE06 single point, 4 runs (162 atoms): 404 to 486 s each on 16 vCPUs (AMD EPYC)."]}